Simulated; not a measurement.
{"formula": "Au8ZnGa2", "space_group": "P-1", "property": "orbital make-up of the electronic states", "method": {"name": "r²SCAN, with Löwdin's projections of the states", "program": "our DFT code", "known_error": "In our tests on 61 crystals, our DFT code and VASP agreed within 0.05 eV on a centre and 1 point on a share nine times in ten, but another choice of orbitals often changes a share by 10 to 60% of itself, and typically moves a centre by 0.1 eV, or by 0.3 for an early metal's d and 0.7 for a metal's p."}, "notes": ["Our DFT code projects the states on free atoms' orbitals, made orthogonal by Löwdin's method, and our own script averages over energy, so counts and shares are approximate.", "A shell's centre is the mean energy of the middle 80% of its filled states, over all its element's atoms, and its marks are the means around their 10% and 90% points. Its count includes its share of the bonds, so a formally empty shell has one too.", "In our tests against measurement (in arXiv:1505.05245 and arXiv:2007.11150), r²SCAN put the d states of Zn and Cd 1.6 to 3.2 eV too high.", "Energies are from the Fermi level, and states are counted down to −12 eV, or −17 for Zn 3d, Ga 4s and Ga 4p. A shell may have gaps between its marks, so its centre is a mean and needn't be a level. Weight in a distant band can pull a mark far out, and the centre too.", "Densities of states are of both spins, and are converged to about 5%, except beside narrow peaks and in dips. Those at the Fermi level are averaged over about 0.1 eV, so beside a steep edge they take in its tail.", "These states are calculated without spin–orbit coupling, which would split Au 5d."], "caution": "Some of these results are doubtful; see the notes after them.", "values": {"filled_shells": {"Au 5d": {"electrons_per_atom": 9.7, "centre_eV": -4.75, "lower_mark_eV": -6.6, "upper_mark_eV": -3.0}, "Zn 3d": {"electrons_per_atom": 10.0, "centre_eV": -7.72, "lower_mark_eV": -8.0, "upper_mark_eV": -6.6}, "Ga 4s": {"electrons_per_atom": 1.4, "centre_eV": -7.04, "lower_mark_eV": -9.8, "upper_mark_eV": -1.3}, "Ga 4p": {"electrons_per_atom": 2.6, "centre_eV": -4.21, "lower_mark_eV": -7.6, "upper_mark_eV": -0.7}}, "states_at_the_fermi_level_per_eV_per_atom": 0.22, "mean_states_per_eV_per_atom_in_ranges_from_the_fermi_level": {"−1.5 to 0 eV": 0.29, "−0.3 to 0 eV": 0.22, "0 to 0.3 eV": 0.24, "0 to 1.5 eV": 0.25}, "shares_at_the_fermi_level_percent": {"Ga 4p": 26, "Au 5d": 21, "Ga 4s": 8, "the rest": 45}, "states_at_the_fermi_level_per_eV_per_atom_of_its_element": {"Au 5d": 0.064, "Zn 3d": 0.004, "Ga 4s": 0.09, "Ga 4p": 0.31}}, "structure": {"cell": {"a": 4.762, "b": 6.195, "c": 7.389, "alpha": 109.41, "beta": 106.88, "gamma": 96.66}, "sites": [["Au", "2i", 0.1768, 0.9632, 0.375], ["Au", "2i", 0.2139, 0.4383, 0.3342], ["Au", "2i", 0.2867, 0.6522, 0.0417], ["Au", "2i", 0.3774, 0.8682, 0.7675], ["Zn", "1a", 0, 0, 0], ["Ga", "2i", 0.2651, 0.3741, 0.6793]], "relaxed_in": "r²SCAN", "starting_structure": "a calculated one from the Alexandria database"}, "ground_state": {"method": "r²SCAN", "program": "our DFT code", "energy_above_hull_meV_per_atom": 12, "magnetic_order": "none"}, "notes_on_the_results": {"notes": ["Within 1.5 eV of the Fermi level the density of states, per eV and atom and averaged over about 0.1 eV, is highest (0.33) at −0.90 eV. Within 1.5 eV of the Fermi level it is lowest (0.21) at +0.95 eV.", "The rest of the states lies in shells that aren't named, such as most elements' outer s, or in no orbital, as between the atoms. At the Fermi level it is so large that the named shells are a poor description. Most metals' empty p shells aren't projected on, so their neighbours' counts and shares take in part of that weight."]}, "run_times": {"this_property": ["Our DFT code, r²SCAN single point with density of states (11 atoms, 288 k-points, 1,800-point k-mesh for the density of states): 87 s on 16 vCPUs (AMD EPYC)."]}}